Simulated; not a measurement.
{"formula": "Ag7PS6", "space_group": "P2_13", "property": "point defect", "of": {"defect": "O on S's site", "site_is_one_of": [["S", "4a", 0.2317, 0.2317, 0.2317], ["S", "4a", 0.6132, 0.6132, 0.6132], ["S", "4a", 0.9655, 0.9655, 0.9655], ["S", "12b", 0.1065, 0.6219, 0.1153]]}, "method": {"name": "r²SCAN supercell at one k-point, searched from several starting structures in PBEsol, corrected for its size, and set against HSE06's band edges", "program": "VASP 6.6.1, with our DFT code for the band edges and the permittivity, and pydefect 0.10.1 for the correction"}, "notes": ["An electron that might trap itself beside it wasn't sought. Only the nearest neighbours are listed, so longer bonds may be left out.", "The remaining notes are on the crystal's structure and ground state.", "r²SCAN puts Cu's and Ag's filled d levels too high, so such a compound's gap is typically 0.6 to 1.1 eV too narrow, and can close."], "caution": "Some of these results are doubtful; see the notes after them.", "structure": {"cell": {"a": 10.433}, "sites": [["Ag", "4a", 0.0983, 0.0983, 0.0983], ["Ag", "12b", 0.016, 0.3499, 0.3226], ["Ag", "12b", 0.0265, 0.762, 0.7608], ["P", "4a", 0.4982, 0.4982, 0.4982], ["S", "4a", 0.2317, 0.2317, 0.2317], ["S", "4a", 0.6132, 0.6132, 0.6132], ["S", "4a", 0.9655, 0.9655, 0.9655], ["S", "12b", 0.1065, 0.6219, 0.1153]], "relaxed_in": "r²SCAN", "starting_structure": "a calculated one from the Materials Project"}, "values": {"stable_charges": null, "transition_levels": null, "formation_energy_with_fermi_level_at_valence_band_top_eV": null, "formation_energy_with_fermi_level_in_mid_gap_eV": null}, "ground_state": {"method": "r²SCAN", "program": "our DFT code", "energy_above_hull_meV_per_atom": 0, "magnetic_order": "none"}, "notes_on_the_results": {"notes": ["Charges from +2 to −2 were calculated, in a supercell of 56 atoms whose images lie 10.4 Å apart. There, at one mean-value k-point, away from Γ, VASP relaxed 21 defect structures with PBEsol, and then, with r²SCAN, the best at each charge that the defect held. A relaxation stops, often at its first step in the second functional, once it is predicted to gain under 4 meV more in the first or 8 meV in the second, and that gain is counted. One that runs out of steps may have up to 50 meV left. The size correction (after Kumagai and Oba) uses a static permittivity of 15.8. Of the four sites that S has, only three were calculated.", "The band edges are HSE06's, by our DFT code, 2.0 eV apart. Aligned by the mean electrostatic potential, HSE06's valence-band top lies 0.50 eV below r²SCAN's, and its conduction-band bottom 0.14 eV above r²SCAN's, whose gap is 1.33 eV with the supercell's settings. Unless it is said below, a deep level stays put while those edges move, so its depth changes by that edge's shift.", "The defect's levels aren't settled, since at a charge of +2 the whole cell rearranged. Started from the same rearrangement, the perfect supercell gains nothing that matters in PBEsol, so the rearrangement is the defect's own, and reaches too far for this cell.", "The study goes on without counting those runs of the defect, so none of the numbers below is settled. As the Fermi level rises through the gap, the defect's charge goes from 0 to −2. (0/−2) lies 1.86 eV above the valence-band top and 0.10 eV below the conduction-band bottom. It takes more than one electron at once (negative U), and there the charge −1 lies 0.56 eV higher.", "At a charge of 0, it has 1 P at 1.51 Å and 2 Ag at 2.38 to 2.74 Å, where S had 1 P at 2.06 Å and 3 Ag at 2.51 to 2.78 Å (of which 1 Ag is now 3.49 Å away), and lies 0.5 Å off the site. At a charge of −2, it has 1 P at 1.50 Å and 1 Ag at 2.36 Å, where S had 1 P at 2.06 Å and 3 Ag at 2.51 to 2.78 Å (of which 2 Ag are now 3.12 to 3.34 Å away), and lies 0.5 Å off the site, and one S atom has moved 1.4 Å towards the defect's site.", "Formation energy, not settled: 0.43 eV with the Fermi level in mid-gap (0.43 eV at the valence-band top and 0.22 eV at the conduction-band bottom), under the conditions of growth that favour the defect most, with chemical potentials, counted from the elements at 0 K, of −2.30 eV for O and −0.04 eV for S, in equilibrium with solid Ag₂S from the Materials Project and solid P₂O₅ from the Materials Project.", "At a charge of +2 and −2 at least one starting structure didn't settle, or rearranged the whole cell, and is left out. It didn't settle on every site, so a lower one may have been missed. That near the conduction-band bottom, and at so high a charge, (0/−2) may not lie in the gap at all, given the error of the correction for the cell's size."], "on_the_method": {"known_error": "This sort of defect wasn't checked systematically, but donors' levels deeper than 0.1 eV were 0.4 eV from measured ones on average, and anion vacancies' 0.6 eV; formation energies were 0.5 eV off for Schottky and Frenkel pairs, nearly all in halides, and a like calculation of neutral oxygen vacancies was 0.8 eV off."}}, "run_times": {"this_property": ["Our DFT code, r²SCAN single point (56 atoms, 3×3×3 k-mesh): 22 s on 16 vCPUs (AMD EPYC).", "Our DFT code, HSE06 single point with band energies (56 atoms, 4 k-points, bands at 2 k-points): 5.5 min on 32 vCPUs (AMD EPYC).", "Our DFT code, r²SCAN single point with band energies (56 atoms, 3×3×3 k-mesh, bands at 4 k-points): 27 s on 16 vCPUs (AMD EPYC).", "Our DFT code, r²SCAN DFPT Γ-point phonons, permittivity and Born charges with their ground state (56 atoms, 3×3×3 k-mesh, further k-points of its own for the field's response): 13 min on 16 vCPUs (AMD EPYC).", "Our DFT code, r²SCAN DFPT Γ-point phonons with their ground state (56 atoms, 5×5×5 k-mesh): 32 min on 16 vCPUs (AMD EPYC).", "pydefect, finite-size charge corrections, 18 runs: 2 to 4 s each on 4 vCPUs, summing to 43 s.", "Its runs, timed or not, include those on the perfect crystal, and any on an element, but not those behind its hull of competing phases."]}}